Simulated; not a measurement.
{"formula": "Sr2LaRh", "space_group": "P4/nmm", "property": "relaxed structure and formation energy", "method": {"name": "r²SCAN", "program": "dft", "known_error": "On alloys and other crystals with few anions or none in our tests, it missed measured formation enthalpies by 0.05 eV per atom and volumes by 1.5% on average. Its competing phases and elements may have used any of our builds. Put on one zero, their energies agreed within 0.13 meV per atom in nine of ten, but about one magnetic run in fifty ended in another state."}, "notes": ["A learned potential took the relaxation's first steps, and DFT finished it. No distortion of lower symmetry was looked for, except any that an order of spins or orbitals brings, so the crystal may be unstable against one.", "In our tests the cohesive energies of 22 transition metals missed by 0.4 eV per atom on average, and a compound carries its elements' errors in proportion.", "The states at the Fermi level are averaged over about 0.1 eV.", "A label such as Sr1 counts that element's sites, in the structure's order.", "The formation energy is relative to fcc Sr (ferromagnetic in r²SCAN, unlike the real metal; the moments lower that metal by about 8 meV per Sr atom), double hcp La and fcc Rh."], "values": {"formation_energy_eV_per_atom": -0.36, "cohesive_energy_eV_per_atom": 3.6, "band_gap_eV": 0.0, "states_at_fermi_level_per_eV_per_atom": 0.56, "unenhanced_sommerfeld_coefficient_mJ_per_K2_per_mol_of_atoms": 1.31, "density_g_per_cm3": 4.32, "volume_Å3_per_atom": 40.09, "magnetic_order": "antiferromagnetic", "kind_of_order_is_decided_in_this_method": true, "net_moment_μB_per_formula_unit": 0.0, "dimensions_of_bonding": 3, "is_polar": false, "nearest_neighbours_Å": {"La–Rh": 2.92, "Sr–Rh": 2.92, "Sr–Sr": 4.12}, "neighbours": {"Sr1": "12 Sr (4 at 4.12, 4 at 4.38 and 4 at 4.43 Å) [cuboctahedron]", "Sr2": "1 Rh at 2.92 Å, 8 Sr (4 at 4.12 and 4 at 4.43 Å) and 4 La at 4.27 Å", "La": "5 Rh (4 at 2.92 and 1 at 2.93 Å) [square pyramid]", "Rh": "1 Sr at 2.92 Å and 5 La (4 at 2.92 and 1 at 2.93 Å)"}, "shortest_distances_of_other_pairs_Å": {"La–La": 3.99}, "energy_above_hull_meV_per_atom": null}, "structure": {"origin_choice": 2, "cell": {"a": 4.118, "c": 18.914}, "sites": [["Sr", "2c", 0.25, 0.25, 0.0865], ["Sr", "2c", 0.25, 0.25, 0.7372], ["La", "2c", 0.25, 0.25, 0.428], ["Rh", "2c", 0.25, 0.25, 0.583]], "relaxed_in": "r²SCAN", "before_relaxation": {"source": "a calculated one from the Alexandria database", "space_group": "P4/nmm", "origin_choice": 2, "cell": {"a": 4.135, "c": 18.42}, "sites": [["Sr", "2c", 0.25, 0.25, 0.0843], ["Sr", "2c", 0.25, 0.25, 0.7437], ["La", "2c", 0.25, 0.25, 0.4247], ["Rh", "2c", 0.25, 0.25, 0.5846]]}}, "notes_on_the_results": {"notes": ["The energy above the hull has no value, since the competing phases weren't searched for spins that no one atom holds, which could lower them too. Nor were the elements, so the formation energy may be too low.", "The spin density's absolute value adds up to 0.99 μB per formula unit, and the moments within atomic spheres, without their signs, to 0.08. Before it's relaxed, this state lies 5.7 meV per atom below the one without spin, and 5.6 on a finer k-mesh. Another pattern of the spins is too close in energy to rank, so the pattern is in doubt, and with it the bands near the Fermi level. DFT often gives a metal weak moments that the real one lacks, so this one's may not be real.", "The lowest ferrimagnetic state lies 1.9 meV per atom above this one, with the full k-points and before either is relaxed."]}, "run_times": {"relaxation_and_ground_state": ["The learned potential PET-MAD, first guess at the structure, which DFT may not use (8 atoms): 9 s on 4 vCPUs (AMD EPYC).", "r²SCAN single point, 9 runs (8 atoms): from 8 s (100 k-points, light settings) to 89 s (98 k-points, spin-polarised, light settings) on 4 vCPUs, summing to 6.2 min.", "r²SCAN single point, 2 runs (16 atoms, spin-polarised, light settings): 13 s (50 k-points) and 22 s (72 k-points) on 16 vCPUs (AMD EPYC).", "r²SCAN relaxation (8 atoms, 128 k-points, 5 steps): 32 s on 4 vCPUs (AMD EPYC).", "r²SCAN relaxation, 3 runs (8 atoms): from 13 s (288 k-points, 4 steps) to 96 s (128 k-points, spin-polarised, 6 steps) on 16 vCPUs (AMD EPYC), summing to 3.4 min.", "r²SCAN single point, 26 runs: from 18 s (8 atoms, 128 k-points, light settings) to 14 min (16 atoms, 144 k-points, spin-polarised) on 4 vCPUs (Intel Xeon), summing to 1.7 h.", "r²SCAN relaxation, 2 runs (16 atoms, spin-polarised): 3.2 min (144 k-points, 2 steps) and 4.4 min (81 k-points, 6 steps) on 4 vCPUs (Intel Xeon).", "r²SCAN single point with band energies (16 atoms, 144 k-points, bands at 65 k-points, spin-polarised): 7.0 min on 4 vCPUs (Intel Xeon).", "Together these used 9.4 vCPU-hours."]}}